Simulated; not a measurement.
{"formula": "Na2PbSnF6", "space_group": "R3", "property": "refractive index and optical absorption", "method": {"name": "r²SCAN by independent particles, moved to HSE06's gap, without excitons, local fields, phonons or spin–orbit coupling", "program": "dft", "known_error": "In our tests on 54 crystals with direct gaps over 1.2 eV, it missed the refractive index measured below the gap by 3% on average, while Abbe numbers were about a quarter too high, and absorption near the edge was often only half the measured."}, "notes": ["The onsets share the error of HSE06's gap. In our tests on ten halides of Tl or Pb, HSE06 without spin–orbit coupling missed the measured gap by 0.3 eV on average, either way.", "In our tests on five halides of Tl or Pb, HSE06's gap with the coupling was 0.4 to 1.0 eV narrower than the measured one.", "Coordinates of k are in the reciprocal axes of the conventional cell.", "The remaining notes are on the crystal's structure and ground state.", "Without spin–orbit coupling, the gap in r²SCAN of a halide of Tl or Pb is typically about 10% too narrow.", "With spin–orbit coupling a gap in r²SCAN is usually too narrow, so it needn't be nearer the real one than the gap without."], "caution": "Some of these results are doubtful; see the notes after them.", "values": {"refractive_index_at_long_wavelengths": 1.67, "electronic_permittivity": 2.78, "refractive_index_at_589_nm": 1.7, "birefringence_at_long_wavelengths": 0.003, "birefringence_at_589_nm": 0.006, "abbe_number": 28, "onset_of_direct_absorption_at_1_per_μm_eV": 4.9, "onset_above_band_gap_eV": 0.0, "onset_of_direct_absorption_at_10_per_μm_eV": 5.18, "direct_absorption_at_589_nm_per_μm": 0, "efficiency_of_an_ideal_solar_cell_0.5_μm_thick_by_direct_absorption_percent": 0.0}, "structure": {"cell": {"a": 6.195, "c": 14.312}, "sites": [["Na", "3a", 0, 0, 0], ["Na", "3a", 0, 0, 0.5007], ["Pb", "3a", 0, 0, 0.2246], ["Sn", "3a", 0, 0, 0.725], ["F", "9b", 0.0424, 0.2719, 0.6231], ["F", "9b", 0.0415, 0.6047, 0.78]], "relaxed_in": "r²SCAN", "starting_structure": "a calculated one from the Alexandria database"}, "ground_state": {"method": "r²SCAN", "program": "dft", "energy_above_hull_meV_per_atom": 36, "magnetic_order": "none"}, "notes_on_the_results": {"notes": ["Every transition is moved up by 0.72 eV, which makes the least direct gap 4.90 eV, as in HSE06. That is also its band gap.", "The transition across r²SCAN's least direct gap, at the zone-boundary point k = (0, 0.5, 1), is allowed: its Kane energy 2|p|²/m is 1.22 eV, as a mean over polarisations (1.2 across c and 1.3 along c).", "Up to 12 eV, the mean ε₂, smoothed by 0.1 eV, has peaks of 2.2 at 5.7 eV, 3.1 at 6.9 eV, 3.2 at 8.4 eV and 2.8 at 9.2 eV.", "Spin–orbit coupling, which is left out, narrows the least direct gap by 0.30 eV, and may move the onsets by as much."]}, "run_times": {"this_property": ["HSE06 single point with band energies (10 atoms, 50 k-points, bands at 2 k-points): 15 s on 16 vCPUs (Intel Xeon).", "r²SCAN single point with independent-particle optics (10 atoms, 5×5×5 k-mesh, 78 bands, k·p interpolation between the k-points): 31 s on 4 vCPUs (Intel Xeon).", "r²SCAN single point with independent-particle optics (10 atoms, 5×5×5 k-mesh, 1 k-point for the optics, 19 empty bands): 17 s on 4 vCPUs (Intel Xeon).", "Together these used 7.2 vCPU-minutes."]}}